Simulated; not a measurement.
{"formula": "Sc4Ni3C5", "space_group": "C2/m", "property": "Bader charges", "method": {"name": "r²SCAN, with Bader's analysis of the density", "program": "our DFT code", "known_error": "In our tests on over 100 crystals, our DFT code's and VASP's mean charges of an element differed by 0.01 e in the median, and by about 0.3 e at most, in perchlorates, where our DFT code's match a calculation with all the electrons."}, "notes": ["Sites are numbered by element in the order of the structure's list, and are given only where an element's atoms differ by 0.05 e or more.", "A Bader charge is not an oxidation state: in a salt it's usually smaller, and in an alloy it also counts how the atoms share the space.", "Our own script averages the atoms' charges, and gives any maximum of the density on a bond between two like atoms of a non-metal or metalloid to those atoms.", "Electrons between the atoms, as in an electride, count as an atom's unless the density has a maximum there."], "values": {"mean_charges_e": {"Sc": 1.67, "Ni": -0.22, "C": -1.2}, "charges_of_unlike_sites_e": {"Ni1": 0.01, "Ni2": -0.34, "C1": -1.36, "C2": -1.24, "C3": -1.09}, "mean_basin_volumes_Å3": {"Sc": 10.7, "Ni": 15.6, "C": 12.2}}, "structure": {"cell": {"a": 10.807, "b": 3.515, "c": 8.903, "beta": 117.12}, "sites": [["Sc", "4i", 0.107, 0, 0.4159], ["Sc", "4i", 0.2586, 0, 0.8238], ["Ni", "2a", 0, 0, 0], ["Ni", "4i", 0.4465, 0, 0.167], ["C", "2b", 0, 0.5, 0], ["C", "4i", 0.2914, 0, 0.3803], ["C", "4i", 0.3941, 0, 0.3334]], "relaxed_in": "r²SCAN", "starting_structure": "a calculated one from the Alexandria database"}, "ground_state": {"method": "r²SCAN", "program": "our DFT code", "energy_above_hull_meV_per_atom": 100, "magnetic_order": "none"}, "run_times": {"this_property": ["Our DFT code, r²SCAN single point with Bader charges (12 atoms, 600 k-points): 31 s on 16 vCPUs (Intel Xeon)."]}}